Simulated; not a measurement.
{"formula": "SrCu2As2", "space_group": "I4/mmm", "property": "surface energy and work function", "of": {"face": "(1 0 1)", "termination": "As, with Cu at 0.47 Å beneath it as cut"}, "method": {"name": "r²SCAN on a slab", "program": "dft", "known_error": "In our r²SCAN tests, work functions were 0.2 eV too low on average and up to 0.7 (37 faces of 16 crystals), and five elements' mean surface energies within 21% of measurement; compounds' are untested."}, "notes": ["The surface stress is rough: in our test on one face of a metal, it went from 0.8 to 1.9 N/m with the mesh and the thickness.", "The cut breaks 16.4 Sr–As (3.28 Å), 8.2 Cu–As (2.46 Å), 8.2 Cu–Cu (2.96 Å) and 4.1 As–As (2.83 Å) bonds per nm², for the two new faces together.", "The slab is bare and stoichiometric. A learned potential (PET-OMat) chose its cut and starting positions, from which r²SCAN relaxed it. A reconstruction may have been missed, and no other thickness was tried.", "The remaining notes are on the crystal's structure and ground state.", "A real form can lie above another if it is made at high pressure or temperature. DFT can also misrank two forms, as r²SCAN puts rutile above anatase, and hcp Co above bcc."], "caution": "The crystal's structure or ground state is in some doubt; see the notes after the results.", "structure": {"cell": {"a": 4.18, "c": 10.861}, "sites": [["Sr", "2a", 0, 0, 0], ["Cu", "4d", 0, 0.5, 0.25], ["As", "4e", 0, 0, 0.3699]], "relaxed_in": "r²SCAN", "starting_structure": "a calculated one from the Materials Project", "slab": {"atoms": 20, "thickness_A": 15.6, "surface_cell": {"a": 4.18, "b": 6.18, "gamma": 109.8}}}, "values": {"surface_energy_J_per_m2": 0.66, "work_function_eV": 4.66, "tensile_surface_stress_averaged_over_directions_N_per_m": 2.1, "outer_atoms_move_out_from_slab_middle_A": {"As": -0.03}}, "ground_state": {"method": "r²SCAN", "program": "dft", "energy_above_hull_meV_per_atom": 11, "magnetic_order": "none"}, "notes_on_the_results": {"notes": ["The remaining notes are on the crystal's structure and ground state.", "The crystal lies 11 meV per atom above another structure of this formula, one built by analogy with a form of SrCu₂Sb₂, in space group P4/nmm."]}, "run_times": {"this_property": ["The learned potential PET-OMat, first guess at the structure, which DFT may not use (5 atoms): 9 s on 4 vCPUs (Intel Xeon).", "The learned potential PET-OMat, screening and relaxations of candidate slabs, 3 runs (at most 112 atoms): from 45 s (1 face) to 2.1 min (13 faces) on 16 vCPUs, summing to 4.0 min.", "r²SCAN relaxation in a fixed cell, 3 runs (cell with vacuum): from 42 s (20 atoms, 81 k-points, 6 steps) to 2.2 min (30 atoms, 45 k-points, 10 steps) on 16 vCPUs (AMD EPYC), summing to 3.7 min.", "r²SCAN single point, 4 runs: from 24 s (10 atoms, 1,200 k-points) to 84 s (30 atoms, 100 k-points, cell with vacuum) on 16 vCPUs, summing to 3.7 min.", "r²SCAN single point, 2 runs (5 atoms): 53 s (2,873 k-points) and 1.7 min (2,184 k-points) on 4 vCPUs (AMD EPYC).", "Together these used 3.2 vCPU-hours.", "These runs were for 3 cuts of its faces together."]}}